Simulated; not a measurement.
{"formula": "C7H8N4S", "space_group": "P2_1", "property": "band gap", "method": {"name": "HSE06, without phonons or spin–orbit coupling, but for the values that name the coupling", "program": "dft", "known_error": ""}, "notes": ["HSE06's band edges were sought on its k-mesh, at points where the ground state's bands lie at or near their edges, and where its own levels pointed to a narrower gap. So a place that symmetry doesn't fix is usually taken from those bands, and is only rough.", "Coordinates of k are in the reciprocal axes of the conventional cell."], "values": {"band_gap_eV": 3.44, "gap_type": "indirect", "valence_top_at": "zone-boundary point k = (0.5, 0, −0.5)", "conduction_bottom_at": "near k = (0.09, 0.43, 0)", "least_direct_gap_eV": 3.77, "least_direct_gap_at": "near k = (0.07, 0.4, −0.09)", "band_gap_with_spin_orbit_eV": 3.44}, "structure": {"cell": {"a": 4.23, "b": 5.436, "c": 17.138, "beta": 90.97}, "sites": [["C", "2a", 0.036, 0, 0.3537], ["C", "2a", 0.2195, 0.3672, 0.9477], ["C", "2a", 0.2678, 0.3618, 0.7427], ["C", "2a", 0.2757, 0.135, 0.621], ["C", "2a", 0.3597, 0.509, 0.8802], ["C", "2a", 0.3817, 0.1619, 0.6991], ["C", "2a", 0.4112, 0.5369, 0.249], ["H", "2a", 0.027, 0.8161, 0.4565], ["H", "2a", -0.0083, 0.2899, 0.9297], ["H", "2a", 0.207, 0.1249, 0.3804], ["H", "2a", 0.1876, 0.4864, 0.9981], ["H", "2a", 0.2039, 0.6562, 0.8596], ["H", "2a", 0.2706, 0.3733, 0.2581], ["H", "2a", 0.3751, 0.2158, 0.9647], ["H", "2a", 0.413, 0.0922, 0.1039], ["N", "2a", 0.057, 0.533, 0.7186], ["N", "2a", 0.0636, 0.3155, 0.5994], ["N", "2a", 0.4068, 0.3485, 0.8137], ["N", "2a", 0.398, 0.6498, 0.1805], ["S", "2a", 0.3878, 0.9169, 0.5581]], "relaxed_in": "r²SCAN+rVV10", "starting_structure": "a measured one from the Crystallography Open Database"}, "ground_state": {"method": "r²SCAN+rVV10", "program": "dft", "energy_above_hull_meV_per_atom": 191, "band_gap_eV": 2.73, "magnetic_order": "none"}, "notes_on_the_results": {"notes": ["Spin–orbit coupling doesn't change the gap in r²SCAN on this structure, and so is taken not to change HSE06's.", "The remaining notes are on the crystal's structure and ground state.", "Its volume ends 6% smaller than in the measured structure from which it began. The calculation leaves out thermal and zero-point expansion."]}, "run_times": {"this_property": ["HSE06 single point with band energies (40 atoms, 30 k-points, bands at 8 k-points): 47 s on 16 vCPUs (AMD EPYC).", "r²SCAN single point (40 atoms, 24 k-points): 14 s on 4 vCPUs (AMD EPYC).", "r²SCAN single point (40 atoms, 112 k-points): 14 s on 16 vCPUs (AMD EPYC).", "r²SCAN single point with band energies, 3 runs (40 atoms, 24 k-points): from 10 s (bands at 40 k-points) to 17 s (bands at 70 k-points) on 16 vCPUs (AMD EPYC), summing to 38 s.", "r²SCAN+SOC single point with band energies (40 atoms, 24 k-points, with a search for the band edges over many further k-points): 2.6 min on 16 vCPUs (AMD EPYC).", "Together these used 69 vCPU-minutes.", "Of these, the runs added for a study of the band edges with spin–orbit coupling (methods run: r²SCAN, r²SCAN+SOC) used 57 vCPU-minutes.", "A calculation may also rest on runs that weren't added for it."]}}